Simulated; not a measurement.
{"material": "amorphous SiO₂/largely crystalline HfO₂ with an oxide layer of 50% Ce and 50% Yb, at 3.6×10¹⁴ cations/cm²", "family": "thinner and thicker dipole layers between amorphous silica and largely crystalline hafnia", "design": {"dopant": "Ce", "codopant": "Yb", "share": 50, "cations": 4}, "added_cations_1e14_per_cm2": {"Ce": 1.81, "Yb": 1.81}, "method": "Learned potentials made this structure. NEP89 quenched the two films, and PET-MAD relaxed them, and then, with every mass set to 25 u, melted the middle of the stack at 5000 K, held it at 3200 K for 4.5 ps, cooled it to 1400 K in 9 ps and then to 100 K, and relaxed it. r²SCAN in VASP at 420 eV (PAW, Γ point, dipole correction) then relaxed it for up to 12 steps, towards 0.12 eV/Å. Atoms tagged 0 stayed where the potentials put them, and those tagged 2 moved as one body. A threshold shift is the vacuum step of a blank, which is the same stack with a layer of HfO₂, less this stack's. The learned potential is poor for open 4f shells, so it melted Lu in place of Yb, and only the DFT relaxation tells the two apart. There Yb is trivalent, with its 4f electrons held in the core, so their levels are left out of the gap. Our DFT code has no PAW file of Eu, Gd or Yb with 4f in the core, so VASP calculated these cells. The undoped ones are our DFT code's. The blank's layer has as many cations as this one. What HSE06 adds to the blank is taken from a blank with eight. No cell was tested for whether bonds still join the silica to the hafnia.", "check_against_measurements": "At this dose the method failed its check. With La, Al and Y, mean shifts from the blank were 0.165 V off, where predicting no shift gives 0.166, though the three came out in the measured order. From the stack with no layer, which wasn't the check's zero, they were 0.05 V off. The measured values were interpolated or scaled from other doses, and the other elements and quantities are unchecked at this one. No measured shift was compared for Ce. No measured shift was compared for Yb.", "limits": "There is no silicon channel, gate metal or fixed charge, and the layer was put at the interface by hand. The potentials have no explicit long-range electrostatics. PET-MAD's energies favour large dipoles more than r²SCAN's do, so it probably exaggerates differences between layers. The slab's free faces can set its gap. The melt's height is fixed by an assumed volume for each oxide, which the added thickness mostly repeats.", "note": "This is one small glass. Its step scatters from glass to glass by 0.6 to 1.2 V, depending on the layer, so only the mean of many is a prediction. A state's shares are of its weight inside VASP's PAW spheres, and another division would give other shares.", "zero_of_the_shifts": "The blank only adds HfO₂ to HfO₂, which should shift nothing, yet its vacuum step lies 0.21 ± 0.05 V from that of the stack with no layer, for an unknown cause. So the zero of these shifts is unsure by about that much, and those from the blank were mostly more negative than the measured ones.", "threshold_shift_of_all_cells_V": {"mean": -0.228, "standard_error": 0.074, "cells": 122, "mean_from_the_stack_with_no_layer": -0.015}, "r2SCAN": {"vacuum_step_hafnia_less_silica_eV": -1.603, "slab_gap_eV": 1.394, "highest_filled_state_shares": {"O": 0.96, "Si": 0.01, "Hf": 0.01, "Ce": 0.02, "Yb": 0.0}, "lowest_empty_state_shares": {"O": 0.01, "Si": 0.0, "Hf": 0.0, "Ce": 0.99, "Yb": 0.0}, "threshold_shift_V": 1.09, "largest_force_left_eV_per_angstrom": 0.114, "dopants": {"Ce": {"effective_coordination_number": 3.97, "oxygen_bond_angstrom": 2.183, "share_of_its_oxygens_on_Si": 0.67, "share_of_its_oxygens_on_Hf": 0.56}, "Yb": {"effective_coordination_number": 5.01, "oxygen_bond_angstrom": 2.2, "share_of_its_oxygens_on_Si": 0.22, "share_of_its_oxygens_on_Hf": 0.78}}, "Si_O_Si_bridges": 40, "oxygens_on_one_Si": 16, "O_O_bonds": 0}, "structure_from_the_learned_potentials": {"cell_angstrom": [10.5, 10.5, 28.0], "elements": "O O O Si O O Si O O Si Si Si O O Si Si O Si O Si O Si Si Si O O Si O Si O O O Si Si O O Si O O Si O O Si O O O O O O O O O O Si O Si Si O O Si O O O O O O O O Si O O O O Hf Hf O O O O O O O O Hf Hf O O Hf O O O Hf O O O O Hf Hf O O O O Hf O Hf O O O Hf O Hf Hf O O O O O Hf Hf Hf O O O Hf Hf O O Hf O Hf O O O Hf O Hf O O O O Hf O Hf O Ce O O Yb Yb O O Ce O O O", "tags": "01101111001111000100001000001101110101111011110100001100111001111000101021211221222121121211111111222211122221221211122112212211122222112112221111111111111", "positions_angstrom": [[9.99, 1.163, 5.397], [7.144, 1.032, 11.069], [1.402, 9.616, 11.463], [6.334, 0.602, 7.187], [10.007, 8.009, 9.357], [8.155, 8.454, 14.37], [6.661, 7.842, 14.326], [1.35, 1.246, 9.791], [8.33, 4.993, 7.889], [7.31, 4.896, 9.153], [0.059, 2.078, 9.339], [4.362, 8.87, 9.81], [7.979, 8.916, 10.542], [1.682, 5.587, 12.823], [10.016, 8.405, 7.777], [2.273, 7.023, 7.007], [2.165, 5.665, 6.109], [8.777, 7.485, 10.359], [5.89, 4.426, 8.473], [10.462, 2.546, 6.186], [2.137, 4.033, 8.178], [7.879, 7.685, 5.963], [4.504, 8.248, 12.594], [8.198, 4.75, 6.272], [9.816, 9.944, 7.276], [5.176, 10.099, 6.635], [4.969, 8.501, 6.857], [7.59, 0.715, 6.168], [8.219, 2.211, 10.742], [7.655, 6.307, 9.92], [8.616, 7.689, 7.401], [6.052, 7.8, 12.797], [2.778, 4.458, 12.133], [1.335, 1.32, 14.998], [2.608, 6.528, 8.532], [7.598, 3.616, 10.177], [9.007, 10.452, 5.951], [4.635, 1.588, 14.137], [3.333, 4.832, 10.61], [7.018, 10.167, 10.148], [3.188, 1.069, 11.695], [3.49, 7.952, 6.412], [9.369, 2.517, 13.747], [9.561, 6.845, 11.65], [10.308, 3.507, 9.996], [4.498, 9.818, 12.964], [8.546, 9.016, 5.2], [9.718, 3.876, 16.317], [6.987, 0.029, 8.552], [0.841, 7.789, 7.056], [8.214, 6.169, 5.43], [1.482, 3.083, 5.825], [3.936, 7.897, 11.077], [3.661, 0.66, 13.207], [6.249, 7.796, 6.119], [5.566, 3.624, 7.074], [2.251, 5.199, 9.405], [9.822, 6.108, 14.957], [9.185, 1.318, 9.787], [2.477, 4.132, 6.593], [10.492, 2.224, 7.769], [6.246, 6.371, 14.909], [5.531, 9.713, 10.504], [3.136, 9.889, 9.53], [3.934, 4.146, 13.189], [5.664, 2.043, 7.387], [4.088, 3.887, 6.446], [4.992, 8.235, 8.445], [2.251, 0.229, 10.643], [6.736, 4.058, 6.026], [0.982, 5.675, 10.278], [9.41, 3.754, 5.842], [3.439, 0.417, 20.786], [7.993, 0.488, 18.338], [2.026, 5.674, 21.271], [9.975, 5.926, 18.784], [1.72, 9.164, 19.059], [8.647, 2.176, 22.751], [8.649, 9.171, 22.752], [3.078, 5.082, 15.713], [0.911, 0.425, 20.986], [6.162, 3.926, 20.986], [0.589, 9.175, 22.798], [4.766, 6.551, 19.153], [9.943, 0.424, 22.378], [0.493, 8.552, 14.221], [1.913, 2.854, 15.103], [2.027, 9.174, 21.272], [3.451, 7.564, 13.624], [8.648, 5.676, 22.753], [2.06, 2.056, 19.144], [9.675, 3.852, 18.3], [7.144, 2.133, 19.192], [1.62, 3.341, 11.913], [1.163, 4.144, 17.598], [1.206, 6.83, 16.495], [1.08, 7.245, 18.376], [4.067, 3.381, 15.061], [8.69, 7.419, 20.794], [3.397, 9.172, 22.744], [8.691, 0.42, 20.795], [0.588, 2.175, 22.799], [9.717, 7.957, 15.658], [4.362, 7.467, 17.587], [0.869, 4.814, 15.528], [6.163, 0.427, 20.986], [3.437, 3.921, 20.788], [0.909, 3.924, 20.983], [4.69, 7.424, 22.373], [2.5, 5.835, 19.156], [7.279, 9.175, 21.279], [2.025, 2.175, 21.271], [7.487, 9.165, 19.094], [5.836, 2.174, 22.8], [3.979, 2.728, 17.16], [5.776, 8.906, 15.221], [9.807, 1.604, 18.466], [4.69, 0.423, 22.372], [9.943, 3.924, 22.377], [0.042, 4.514, 11.674], [6.442, 1.17, 17.06], [0.912, 7.424, 20.985], [6.164, 7.426, 20.988], [2.909, 3.804, 18.472], [4.69, 3.924, 22.372], [5.837, 5.674, 22.8], [7.961, 2.271, 14.485], [6.018, 3.138, 17.715], [8.482, 10.294, 16.483], [7.277, 2.175, 21.278], [3.395, 2.172, 22.742], [3.397, 5.676, 22.743], [0.59, 5.673, 22.798], [9.942, 7.423, 22.377], [10.122, 3.967, 13.781], [8.365, 7.336, 18.589], [3.439, 7.42, 20.787], [5.93, 3.816, 15.794], [10.007, 8.466, 17.795], [8.688, 3.923, 20.795], [7.278, 5.675, 21.28], [5.837, 9.176, 22.799], [1.043, 0.511, 18.419], [1.252, 0.655, 16.501], [6.952, 0.343, 15.135], [10.389, 1.355, 14.245], [8.127, 6.934, 16.702], [7.892, 5.016, 15.672], [4.182, 6.896, 15.546], [7.773, 4.19, 17.702], [4.812, 4.655, 18.537], [1.122, 7.784, 12.472], [6.832, 6.163, 19.174], [9.04, 2.618, 12.111], [2.335, 0.417, 14.117]]}, "structure_after_r2SCAN": {"cell_angstrom": [10.5, 10.5, 28.0], "elements": "O O O Si O O Si O O Si Si Si O O Si Si O Si O Si O Si Si Si O O Si O Si O O O Si Si O O Si O O Si O O Si O O O O O O O O O O Si O Si Si O O Si O O O O O O O O Si O O O O Hf Hf O O O O O O O O Hf Hf O O Hf O O O Hf O O O O Hf Hf O O O O Hf O Hf O O O Hf O Hf Hf O O O O O Hf Hf Hf O O O Hf Hf O O Hf O Hf O O O Hf O Hf O O O O Hf O Hf O Ce O O Yb Yb O O Ce O O O", "tags": "01101111001111000100001000001101110101111011110100001100111001111000101021211221222121121211111111222211122221221211122112212211122222112112221111111111111", "positions_angstrom": [[9.99, 1.163, 5.397], [7.074, 1.016, 11.061], [1.404, 9.642, 11.388], [6.334, 0.602, 7.187], [9.97, 8.024, 9.371], [7.918, 8.414, 14.194], [6.417, 7.825, 14.229], [1.272, 1.27, 9.769], [8.33, 4.993, 7.889], [7.31, 4.896, 9.153], [-0.017, 2.089, 9.325], [4.296, 8.9, 9.748], [7.924, 8.912, 10.564], [1.511, 5.612, 12.828], [10.016, 8.405, 7.777], [2.273, 7.023, 7.007], [2.165, 5.665, 6.109], [8.709, 7.482, 10.331], [5.89, 4.426, 8.473], [10.462, 2.546, 6.186], [2.137, 4.033, 8.178], [7.879, 7.685, 5.963], [4.315, 8.252, 12.491], [8.198, 4.75, 6.272], [9.816, 9.944, 7.276], [5.176, 10.099, 6.635], [4.969, 8.501, 6.857], [7.59, 0.715, 6.168], [8.136, 2.196, 10.701], [7.587, 6.331, 9.882], [8.616, 7.689, 7.401], [5.84, 7.763, 12.688], [2.653, 4.534, 12.127], [1.158, 1.297, 14.854], [2.608, 6.528, 8.532], [7.559, 3.63, 10.183], [9.007, 10.452, 5.951], [4.484, 1.614, 14.011], [3.271, 4.892, 10.631], [6.957, 10.151, 10.138], [3.162, 1.121, 11.571], [3.49, 7.952, 6.412], [9.216, 2.525, 13.667], [9.472, 6.772, 11.603], [10.223, 3.522, 9.964], [4.359, 9.816, 12.892], [8.546, 9.016, 5.2], [9.436, 3.885, 16.117], [6.987, 0.029, 8.552], [0.841, 7.789, 7.056], [8.214, 6.169, 5.43], [1.482, 3.083, 5.825], [3.778, 7.928, 10.972], [3.531, 0.668, 13.088], [6.249, 7.796, 6.119], [5.566, 3.624, 7.074], [2.221, 5.204, 9.389], [9.585, 6.1, 14.771], [9.104, 1.322, 9.735], [2.477, 4.132, 6.593], [10.492, 2.224, 7.769], [5.948, 6.372, 14.806], [5.462, 9.711, 10.485], [3.102, 9.944, 9.414], [3.789, 4.302, 13.229], [5.664, 2.043, 7.387], [4.088, 3.887, 6.446], [4.992, 8.235, 8.445], [2.219, 0.258, 10.546], [6.736, 4.058, 6.026], [0.923, 5.666, 10.237], [9.41, 3.754, 5.842], [3.118, 0.436, 20.5], [7.727, 0.492, 18.092], [1.706, 5.692, 20.985], [9.683, 5.945, 18.555], [1.418, 9.175, 18.826], [8.327, 2.194, 22.465], [8.328, 9.19, 22.466], [2.853, 4.974, 15.844], [0.591, 0.443, 20.7], [5.842, 3.944, 20.7], [0.269, 9.194, 22.512], [4.476, 6.565, 18.923], [9.622, 0.442, 22.092], [0.236, 8.61, 14.069], [1.72, 2.835, 14.968], [1.707, 9.192, 20.986], [3.232, 7.584, 13.499], [8.328, 5.694, 22.467], [1.764, 2.125, 18.88], [9.392, 3.862, 18.103], [6.859, 2.122, 18.953], [1.53, 3.393, 11.877], [0.83, 4.164, 17.411], [0.981, 6.845, 16.276], [0.79, 7.26, 18.153], [3.849, 3.335, 14.979], [8.37, 7.437, 20.508], [3.077, 9.19, 22.458], [8.37, 0.438, 20.509], [0.268, 2.194, 22.513], [9.47, 7.932, 15.461], [4.111, 7.522, 17.388], [0.599, 4.808, 15.373], [5.843, 0.445, 20.7], [3.117, 3.94, 20.502], [0.589, 3.942, 20.697], [4.37, 7.442, 22.087], [2.209, 5.857, 18.888], [6.958, 9.194, 20.993], [1.705, 2.194, 20.985], [7.203, 9.175, 18.832], [5.516, 2.193, 22.514], [3.784, 2.637, 17.006], [5.572, 8.935, 15.098], [9.527, 1.606, 18.227], [4.37, 0.442, 22.086], [9.622, 3.942, 22.091], [-0.077, 4.539, 11.613], [6.244, 1.209, 16.8], [0.592, 7.442, 20.699], [5.843, 7.444, 20.702], [2.642, 3.861, 18.129], [4.37, 3.942, 22.086], [5.517, 5.692, 22.514], [7.774, 2.345, 14.352], [5.769, 3.15, 17.54], [8.243, 10.28, 16.262], [6.957, 2.194, 20.992], [3.075, 2.191, 22.456], [3.077, 5.694, 22.457], [0.27, 5.692, 22.512], [9.622, 7.442, 22.091], [10.004, 3.956, 13.681], [8.073, 7.34, 18.341], [3.119, 7.438, 20.501], [5.69, 3.816, 15.632], [9.719, 8.446, 17.564], [8.367, 3.941, 20.509], [6.957, 5.693, 20.994], [5.517, 9.195, 22.513], [0.778, 0.547, 18.235], [1.07, 0.617, 16.336], [6.735, 0.353, 14.905], [10.195, 1.326, 14.142], [7.87, 6.92, 16.468], [7.616, 4.981, 15.484], [3.871, 6.818, 15.411], [7.507, 4.203, 17.516], [4.537, 4.687, 18.278], [0.981, 7.817, 12.37], [6.54, 6.177, 18.921], [8.975, 2.594, 12.039], [2.178, 0.43, 13.953]]}, "run_times": ["melt and quench of 2 cells with the learned potential PET-MAD, 64 runs (155 atoms): 1,972 to 4,486 s each on 4 vCPUs (AMD EPYC, Intel Xeon).", "r²SCAN relaxation in VASP, 128 runs (155 atoms): 1,279 to 12,850 s each on 16 vCPUs (AMD EPYC, Intel Xeon).", "HSE06 single point in VASP, 4 runs (155 atoms): 1,274 to 2,523 s each on 16 vCPUs (AMD EPYC, Intel Xeon)."]}